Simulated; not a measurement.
{"material": "amorphous Ta₆₆N₃₄", "nominal_atomic_percent": {"N": 34.0, "Ta": 66.0}, "how_its_cells_were_made": "The learned potential PET-MAD-S 1.6 cooled 6 melts of about 100 atoms (starting temperature 4200 to 4500 K) at 93 to 300 K/ps, with its pressure corrected to DFT's, to 45% of their starting temperature, and then to 300 K in a few ps. VASP, in r²SCAN at one k-point, without spin, then relaxed each glass's atoms and volume at 0 K. Springs keep nitrogen atoms from pairing while a cell is hot, so a real melt might lose that nitrogen as gas. So fast a quench leaves more disorder than a real glass has, and the composition may really crystallise or unmix.", "cell": "Number 3 of 6. One cell's values scatter about the glass's.", "atoms_in_the_cell": {"N": 34, "Ta": 66}, "structure": {"method": "A learned potential's quench, relaxed in r²SCAN by VASP.", "cubic_cell_side_angstrom": 11.26, "positions_angstrom": {"N": [[11.24, 2.07, 1.94], [3.84, 2.87, 11.15], [0.92, 9.71, 9.27], [7.3, 6.23, 4.24], [5.67, 4.29, 1.85], [8.36, 5.66, 8.26], [2.05, 9.02, 6.8], [2.86, 10.65, 1.22], [10.31, 6.93, 5.29], [2.12, 4.56, 9.68], [2.71, 6.1, 7.1], [7.44, 7.03, 1.24], [10.7, 2.73, 5.87], [5.31, 3.25, 8.14], [10.04, 8.06, 2.71], [9.8, 7.68, 9.96], [9.03, 0.46, 10.0], [5.84, 6.74, 6.52], [5.59, 0.45, 0.23], [0.61, 0.52, 7.22], [3.0, 1.57, 7.83], [8.24, 3.24, 1.86], [3.45, 5.25, 3.66], [4.43, 8.19, 10.05], [5.5, 9.56, 2.64], [7.11, 1.43, 6.06], [6.33, 0.22, 8.8], [7.06, 0.75, 2.33], [6.6, 10.06, 5.36], [3.05, 1.7, 2.37], [4.51, 7.24, 1.63], [6.81, 3.4, 10.75], [10.75, 4.78, 3.34], [4.58, 0.5, 5.7]], "Ta": [[5.97, 7.81, 8.37], [2.59, 4.69, 5.5], [6.76, 4.82, 9.3], [5.54, 10.13, 10.19], [1.74, 9.6, 4.68], [10.15, 9.82, 10.04], [3.35, 6.34, 9.28], [1.92, 2.92, 1.14], [9.69, 5.52, 9.95], [2.83, 11.04, 6.76], [9.1, 1.54, 2.65], [8.73, 2.54, 5.44], [3.36, 3.13, 9.16], [0.01, 9.72, 7.26], [6.91, 1.97, 7.96], [7.96, 8.33, 10.86], [7.67, 5.29, 6.28], [10.74, 4.91, 5.5], [7.97, 10.05, 8.52], [7.1, 8.09, 5.59], [1.19, 2.58, 6.91], [1.3, 9.9, 0.17], [10.32, 4.04, 1.34], [4.24, 3.33, 3.12], [7.64, 5.02, 0.81], [0.95, 8.19, 2.6], [2.83, 1.2, 4.4], [5.23, 5.77, 4.68], [3.03, 9.26, 8.95], [11.07, 0.47, 5.28], [7.35, 10.25, 3.35], [9.49, 3.77, 7.86], [1.47, 5.32, 2.77], [3.82, 7.87, 6.36], [0.29, 3.16, 9.79], [9.91, 9.91, 1.72], [4.67, 10.0, 4.54], [7.84, 11.18, 0.32], [0.28, 2.81, 3.85], [3.45, 7.36, 3.43], [1.47, 0.59, 9.16], [4.78, 5.13, 7.33], [3.37, 0.79, 11.11], [4.59, 0.11, 2.17], [1.17, 5.49, 11.23], [2.83, 7.61, 0.47], [9.26, 6.3, 3.44], [6.28, 7.66, 2.76], [9.98, 1.03, 8.24], [10.79, 1.03, 0.2], [10.11, 8.88, 4.67], [4.25, 2.44, 6.44], [8.66, 2.62, 10.37], [6.32, 2.32, 1.17], [0.94, 5.27, 8.02], [8.41, 10.94, 5.9], [4.07, 4.75, 0.56], [5.59, 10.35, 7.2], [1.02, 7.27, 6.03], [6.19, 1.39, 4.27], [5.64, 7.01, 11.18], [0.55, 7.64, 9.37], [7.2, 4.06, 3.52], [1.29, 0.29, 2.41], [9.52, 7.2, 7.35], [10.47, 7.24, 0.76]]}}, "density": {"method": "The volume that VASP's r²SCAN gave after the learned potential's quench.", "known_error": "Against 31 measured amorphous metals it was 3% high on average, and its root-mean-square error in a change was 9%.", "g_per_cm3": 14.4}, "resistivity": {"method": "Calculated by the Kubo–Greenwood formula, in r²SCAN without spin, by our plane-wave PAW DFT code, at 500 eV on a shifted 3×3×3 mesh. The formula's delta function is broadened to a half-width of 0.1 eV at 1/e of its height. The conductivity is averaged over the axes. The structure is VASP's relaxed one, with no thermal motion, so the temperature enters only by the Fermi function. Spin–orbit coupling, localisation beyond the cell, and a real sample's impurities, voids and surfaces are left out.", "known_error": "It narrowly missed our bar on 93 measured amorphous metals with under 40% of Mn, Fe and Co. It was about 10% low on average, and the root-mean-square error of the logarithm was 26% (32% among films), against 53% for one constant. By a split made afterwards, the 71 that are based on transition metals give 21% against 28%, with 83% of clearly different pairs in the right order, where our bar is 85%. All ten that measure over 300 µΩ cm came out at 0.4 to 0.7 of that. Only one of the 93 held nitrogen, and none was a boride or phosphide of an early transition metal.", "cautions": ["Some of these results are doubtful; see the notes after them."], "at_300_k_microohm_cm": 249.0, "at_other_broadenings_microohm_cm": {"0.05 eV": 255.0, "0.2 eV": 241.0, "0.4 eV": 225.0}, "notes_on_the_results": {"cautions": ["In this cell, the program found no broadening at which the conductivity is level at 300 K.", "The ten checked alloys that were calculated at over 200 µΩ cm came out at 0.5 to 1.4 of their measured values, and mostly too low."]}}, "density_of_states": {"method": "Our sums over the same levels, in r²SCAN without spin, by our plane-wave PAW DFT code, each broadened by exp(−x²/s²) with s = 0.15 eV, and counting both spins.", "known_error": "It wasn't checked against measurements. A measured Sommerfeld coefficient is larger than the bare one, by the electrons' coupling to vibrations and spins.", "at_the_fermi_level_per_ev_and_atom": 0.41}, "run_times": ["r²SCAN ground state and Kubo–Greenwood sums in our DFT code (100 atoms): 191 s on 16 vCPUs (AMD EPYC)."]}